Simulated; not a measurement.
{"formula": "KGdPdO3", "space_group": "C2/m", "property": "effective masses", "method": {"name": "r²SCAN without spin–orbit coupling or phonons, as the bare bands' conductivity masses, averaged over each edge's carriers at 300 K", "program": "The DFT code and BoltzTraP2 26.3.1", "known_error": "We have no test on magnets, whose masses depend strongly on the functional."}, "notes": ["A carrier's mass is the harmonic mean over directions.", "The distance to the next band is the least at one k-point, among the states within 0.1 eV of the edge.", "Spin–orbit coupling on its heavy atoms can change the masses markedly.", "The moments are held in their order, which a real crystal may have lost at 300 K. Another order, even of nearly the same energy, can halve or double a heavy mass.", "Values are capped at 50 mₑ. A heavier mass is only rough, and the interpolation's noise can make it far too light.", "Coordinates of k are in the reciprocal axes of the conventional cell.", "The remaining notes are on the crystal's structure and ground state.", "r²SCAN can choose the wrong magnetic order, or give one to a crystal that really has none."], "caution": "Some of these results are doubtful; see the notes after them.", "structure": {"cell": {"a": 13.033, "b": 3.908, "c": 7.337, "beta": 104.48}, "sites": [["K", "4i", 0.1436, 0, 0.0635], ["Gd", "4i", 0.15, 0, 0.5768], ["Pd", "4i", 0.4929, 0, 0.7245], ["O", "4i", 0.0064, 0, 0.3115], ["O", "4i", 0.3293, 0, 0.6319], ["O", "4i", 0.3471, 0, 0.2268]], "relaxed_in": "r²SCAN", "starting_structure": "a measured one from the Crystallography Open Database"}, "values": {"electron_mass_mₑ": 0.54, "electron_masses_by_direction_mₑ": {"along b": 0.18, "at 6° from a": 35, "at 6° from the normal to the ab plane": "over 50"}, "electron_density_of_states_mass_mₑ": 3.4, "effective_density_of_conduction_states_at_300_K_per_cm3": 1.6e+20, "conduction_bottom_at": "zone-boundary point k = (1, 0, 0)", "distance_to_the_next_conduction_band_of_its_spin_eV": 0.13, "hole_mass_mₑ": 2.5, "hole_masses_by_direction_mₑ": {"along b": 0.84, "along c": 40, "normal to the bc plane": "over 50"}, "hole_density_of_states_mass_mₑ": 10, "effective_density_of_valence_states_at_300_K_per_cm3": 8.1e+20, "valence_top_at": "zone-boundary point k = (0.5, 0.5, 0)", "distance_to_the_next_valence_band_of_its_spin_eV": 0.01}, "ground_state": {"method": "r²SCAN", "program": "dft", "energy_above_hull_meV_per_atom": 6, "magnetic_order": "antiferromagnetic"}, "notes_on_the_results": {"notes": ["Electrons, whose edge lies at the zone-boundary point k = (1, 0, 0): 0.18 mₑ along b, 35.3 at 6° from a and 77 at 6° from the normal to the ab plane, with a harmonic mean of 0.54. Their density-of-states mass, with all bands and valleys, is 3.39 mₑ. At the edge's own wavevector, the next band of its spin lies 0.24 eV higher. Among the states within 0.1 eV of the edge, that vertical distance falls to about 0.13 eV.", "Holes, whose edge lies at the zone-boundary point k = (0.5, 0.5, 0): 0.84 mₑ along b, 40.0 along c and 390 normal to the bc plane, with a harmonic mean of 2.46. Their density-of-states mass, with all bands and valleys, is 10.1 mₑ. At the edge's own wavevector, the next band of its spin lies 0.02 eV lower. Among the states within 0.1 eV of the edge, that vertical distance falls to about 0.01 eV.", "The gap of these bands, 0.99 eV, is well under HSE06's, 2.43, so a light band's mass is probably too light.", "The remaining notes are on the crystal's structure and ground state.", "At its size, the gap in r²SCAN is typically 20 to 40% too narrow, by our tests, and can be under half the real one."]}, "run_times": {"this_property": ["r²SCAN single point with band energies, 5 runs (12 atoms, 225 k-points, spin-polarised): from 29 s (bands at 86 k-points) to 66 s (bands at 320 k-points) on 16 vCPUs (AMD EPYC), summing to 3.8 min.", "BoltzTraP2, band interpolation and Boltzmann transport (12 atoms, 14 bands, 591 irreducible k-points): 9 s on 4 vCPUs (Intel Xeon).", "Together these used 61 vCPU-minutes."]}}